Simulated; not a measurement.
{"formula": "AlAs", "space_group": "F-43m", "property": "sound speeds, the Debye temperature, and rough estimates of the thermal conductivity", "method": {"name": "Christoffel's equation for sound, starting from the crystal as relaxed in vdW-DF3-opt2", "program": "VASP 6.6.1", "run_in": "vdW-DF3-opt2", "by_quantity": ["Debye temperature, longitudinal speed of sound, transverse speed of sound: vdW-DF3-opt2, from the elastic constants"], "in_general": "The elastic constants, from strained cells in the ground state's own method, give the speeds and the Debye temperature. Cahill's model gives the conductivity of a glass, and Slack's formula a rough one for the crystal, with no scattering calculated and the anharmonicity guessed from Poisson's ratio. In our test on 51 measured crystals, with r²SCAN's elastic constants, Slack's was typically off by a factor of 2.6, either way. The ground state's own program gives the stresses. Our own scripts fit the elastic constants to them, and apply the published formulas."}, "values": {"longitudinal_sound_speed_of_a_polycrystal_in_km/s": 5.81, "shear_sound_speed_of_a_polycrystal_in_km/s": 3.33, "Debye_mean_of_the_sound_speeds_in_km/s": 3.67, "highest_sound_speed_in_any_direction_in_km/s": 6.18, "lowest_sound_speed_in_any_direction_in_km/s": 2.73, "acoustic_impedance_of_a_polycrystal_in_MRayl": 21.3, "Debye_temperature_from_the_elastic_constants_in_K": 384, "least_lattice_thermal_conductivity_at_300_K_by_Cahill's_model_in_W/(m_K)": 0.77, "lattice_thermal_conductivity_at_300_K_by_Slack's_formula_in_W/(m_K)": 23.8}, "structure": {"cell": {"a": 5.696}, "sites": [["Al", "4a", 0, 0, 0], ["As", "4c", 0.25, 0.25, 0.25]], "relaxed_in": "vdW-DF3-opt2", "starting_structure": "a measured one from the Crystallography Open Database"}, "notes_on_the_results": {"notes": ["Sound, from the elastic constants by VASP's vdW-DF3-opt2: in a polycrystal 5.81 km/s lengthwise and 3.33 in shear, from a bulk modulus of 69.2 GPa, a shear modulus of 40.7 GPa and a density of 3.66 g/cm³. Its acoustic impedance is 21.3 MRayl.", "The three waves' speeds in km/s are 5.37, 3.81 and 3.81 along a. Over all directions they range from 2.73 to 6.18.", "Debye temperature: 384 K, from a mean speed of 3.67 km/s, which is over the single crystal's directions and weights the slowest waves most.", "Cahill's model gives 0.77 W/(m K) at 300 K for the conductivity that its lattice would have as a glass, which is roughly the least that it could have.", "Slack's formula gives 24 W/(m K) at 300 K, for 2 atoms in the primitive cell and a Grüneisen parameter of 1.52, which is only guessed from Poisson's ratio, 0.25. No scattering of phonons was calculated."]}, "run_times": {"this_calculation": ["The learned potential PET-OMat, finite-difference Hessian to precondition DFT's relaxation, 2 runs (2 atoms): 8 to 9 s each on 4 vCPUs (AMD EPYC).", "VASP, vdW-DF3-opt2 relaxation in a fixed cell for the elastic constants, 2 runs (2 atoms, 7×7×7 k-mesh): 29 s (2 steps) and 82 s (3 steps) on 16 vCPUs (AMD EPYC).", "Together these used 31 vCPU-minutes."]}}